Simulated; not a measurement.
{"material": "amorphous Hf₃₀Zr₂₅Ti₂₃Al₂₂ oxide", "family": "amorphous high-κ oxides", "design": {"base": "Zr", "second": "Al", "second_percent": 22, "third": "Ti", "third_percent": 23, "fourth": "Hf", "fourth_percent": 30, "nitrogen": 0}, "nominal_atomic_percent": {"Al": 7.61, "Hf": 10.38, "O": 65.4, "Ti": 7.96, "Zr": 8.65}, "method": "One cell of this glass, which learned potentials quenched from the melt and DFT then relaxed. One cell's values scatter about the glass's. Springs kept the hot anions from pairing. So fast a quench leaves more disorder than a real glass has, and the composition may really crystallise or unmix. VASP then calculated the cells in r²SCAN+rVV10 at one k-point, without spin. A learned potential proposes how the ions follow a strain or a field, and directions in which it slides are pinned. That can leave one cell's modulus a fifth too high. The moduli are Voigt's averages, an upper bound. Neighbours are counted within 1.32 times the cation's usual distance to its three nearest anions, and their means are over the cations. The mean bond length averages each kind of bond's median. The formation energy is from the elements' crystals and molecules, with no correction. The electrons' responses are plain r²SCAN's. The spectrum is of independent electrons on a finer mesh, with the empty bands raised by HSE06's shift. Tauc's line is fitted where α is 30,000 to 200,000 per cm, and no gap is given where it ends well below the cells' lowest transitions. The index is at 633 nm, from ε∞ in a finite field, with that spectrum's dispersion.", "check_against_measurements": {"summary": "Against measurements on dense films and bulk glasses of oxides and oxynitrides, this method's mean error, and its root-mean-square error in a change, were: density 1% low and 5% (45 cases); Young's modulus 18% low and 21% (29 cases); index 1% high and 3% (34 cases); dielectric constant κ 3% low and 37% (76 cases); Tauc gap 13% low and 23% (31 cases, and 1 with no value). Over amorphous materials of all sorts, they were 1% high and 2% for 50 bond lengths, and 1% high and 13% for 53 coordination numbers. No formation energy or thermal conductivity was compared.", "properties": {"density": {"bar": "met", "least_change_taken_as_resolved": "12%"}, "Young's modulus": {"bar": "missed, with an error in a change of 21% (23% among films), against a bar of 11% and 64% for predicting no change", "least_change_taken_as_resolved": "26%"}, "refractive index": {"bar": "missed, with an error in a change of 4.1% among films, against a bar of 3.5% and 19% for predicting no change", "least_change_taken_as_resolved": "7%"}, "dielectric constant κ": {"bar": "missed, with an error in a change of 37% (45% among films), against a bar of 15% and 90% for predicting no change", "least_change_taken_as_resolved": "57%"}, "Tauc gap": {"bar": "missed, with an error in a change of 23%, against a bar of 9% and 39% for predicting no change", "least_change_taken_as_resolved": "26%"}, "mean bond length": {"bar": "missed, with an error in a change of 2.7% among films, against a bar of 2% and 22% for predicting no change", "least_change_taken_as_resolved": "4%"}, "mean coordination number": {"bar": "missed, with an error in a change of 13% (15% among films), against a bar of 10% and 69% for predicting no change", "least_change_taken_as_resolved": "17%"}}}, "atoms_in_the_cell": {"Al": 8, "Hf": 10, "O": 66, "Ti": 8, "Zr": 9}, "density_g_per_cm3": 5.86, "youngs_modulus_gpa": 114.177, "mean_coordination": 5.8, "mean_bond_length_angstrom": 2.02, "formation_energy_ev_per_atom": -3.483, "bulk_modulus_gpa": 120.046, "shear_modulus_gpa": 42.556, "failures": [], "structure_from_the_learned_potential": {"cubic_cell_side_angstrom": 10.674, "positions_angstrom": {"Al": [[10.606, 5.269, 10.079], [4.401, 6.293, 2.623], [0.474, 2.655, 1.164], [8.118, 4.049, 9.203], [2.944, 3.677, 2.977], [8.357, 9.48, 2.397], [3.358, 1.683, 1.293], [0.393, 8.036, 0.945]], "Hf": [[7.997, 3.037, 6.201], [5.112, 7.27, 9.75], [7.733, 10.187, 7.828], [5.084, 4.07, 8.182], [2.684, 5.326, 0.363], [2.164, 2.739, 8.914], [4.726, 7.998, 5.804], [10.373, 5.316, 6.664], [7.149, 6.48, 3.559], [4.485, 0.472, 9.09]], "O": [[1.28, 8.492, 7.96], [9.318, 8.372, 1.487], [2.818, 8.786, 5.974], [8.269, 0.463, 9.797], [10.16, 8.054, 10.029], [8.05, 8.223, 8.703], [5.381, 7.713, 3.005], [1.674, 3.412, 4.264], [9.091, 6.875, 4.259], [4.048, 3.719, 4.471], [4.282, 5.349, 6.932], [0.31, 8.917, 5.338], [3.86, 4.173, 9.711], [0.495, 1.858, 10.252], [4.331, 2.824, 2.213], [7.121, 10.545, 1.779], [9.981, 10.048, 7.879], [7.735, 4.266, 3.93], [1.395, 4.341, 9.715], [6.929, 3.31, 8.124], [5.626, 5.104, 3.056], [7.959, 5.926, 1.703], [0.966, 1.563, 7.65], [9.6, 3.425, 8.416], [6.035, 2.843, 5.656], [3.055, 6.99, 9.46], [0.131, 6.099, 8.406], [1.761, 3.913, 6.962], [2.115, 3.294, 1.383], [2.768, 1.063, 5.754], [4.07, 2.274, 7.836], [5.324, 1.172, 3.86], [10.094, 3.401, 5.74], [6.321, 5.779, 8.893], [0.911, 6.372, 0.536], [5.821, 0.24, 7.559], [1.738, 9.158, 0.263], [9.449, 7.265, 6.684], [9.893, 2.219, 2.392], [5.27, 9.785, 5.177], [7.47, 8.636, 3.63], [10.226, 4.182, 0.895], [0.293, 0.902, 5.243], [1.135, 6.114, 5.392], [8.807, 5.559, 9.836], [8.284, 5.066, 6.768], [4.414, 6.368, 0.799], [2.852, 5.415, 2.491], [9.509, 10.081, 3.559], [6.94, 2.546, 2.146], [7.985, 3.073, 0.017], [1.792, 0.905, 2.054], [1.133, 8.405, 2.545], [2.793, 10.376, 8.227], [6.372, 6.742, 5.463], [3.595, 6.706, 4.58], [5.717, 1.405, 10.378], [3.129, 1.531, 10.22], [3.282, 9.269, 3.46], [8.423, 1.294, 7.195], [7.805, 9.022, 6.213], [8.201, 1.664, 4.629], [4.355, 9.218, 9.766], [6.491, 8.043, 0.258], [4.119, 10.64, 1.543], [5.455, 7.899, 7.654]], "Ti": [[9.114, 8.503, 4.96], [2.545, 8.751, 9.326], [10.209, 8.097, 8.246], [2.396, 9.902, 1.983], [9.688, 1.172, 3.937], [5.837, 3.202, 3.588], [1.102, 2.535, 5.737], [7.215, 1.377, 0.526]], "Zr": [[2.941, 4.968, 5.557], [4.783, 1.123, 5.798], [8.463, 3.935, 1.964], [7.353, 6.869, 7.232], [8.254, 7.307, 0.073], [9.862, 1.439, 8.791], [5.384, 9.871, 3.078], [1.416, 10.271, 6.648], [1.791, 7.874, 4.413]]}}, "structure_relaxed_by_dft": {"cubic_cell_side_angstrom": 10.648, "positions_angstrom": {"Al": [[10.602, 5.256, 10.059], [4.367, 6.318, 2.659], [0.503, 2.59, 1.181], [8.158, 4.001, 9.166], [2.933, 3.668, 2.98], [8.333, 9.452, 2.399], [3.343, 1.712, 1.262], [0.389, 8.014, 0.944]], "Hf": [[7.982, 3.019, 6.177], [5.09, 7.298, 9.744], [7.703, 10.152, 7.81], [5.094, 4.084, 8.207], [2.69, 5.307, 0.391], [2.138, 2.745, 8.864], [4.729, 7.993, 5.781], [10.345, 5.265, 6.648], [7.144, 6.432, 3.561], [4.474, 0.497, 9.055]], "O": [[1.274, 8.477, 7.948], [9.296, 8.361, 1.479], [2.816, 8.75, 5.956], [8.237, 0.409, 9.764], [10.137, 8.012, 10.006], [8.05, 8.192, 8.675], [5.369, 7.723, 3.048], [1.649, 3.372, 4.223], [9.106, 6.804, 4.243], [4.031, 3.688, 4.48], [4.267, 5.339, 6.942], [0.311, 8.882, 5.327], [3.893, 4.18, 9.741], [0.505, 1.863, 10.205], [4.323, 2.833, 2.205], [7.091, 10.524, 1.806], [9.955, 10.02, 7.857], [7.721, 4.252, 3.915], [1.423, 4.359, 9.67], [6.929, 3.297, 8.12], [5.591, 5.108, 3.06], [7.938, 5.901, 1.696], [0.959, 1.545, 7.619], [9.631, 3.424, 8.344], [6.031, 2.857, 5.627], [3.049, 7.004, 9.424], [0.122, 6.089, 8.384], [1.729, 3.89, 6.935], [2.127, 3.307, 1.364], [2.743, 1.07, 5.722], [4.059, 2.293, 7.805], [5.304, 1.196, 3.841], [10.057, 3.377, 5.679], [6.284, 5.798, 8.884], [0.917, 6.356, 0.552], [5.805, 0.258, 7.531], [1.711, 9.165, 0.271], [9.422, 7.221, 6.654], [9.842, 2.181, 2.366], [5.247, 9.788, 5.158], [7.495, 8.569, 3.631], [10.24, 4.148, 0.892], [0.267, 0.875, 5.241], [1.139, 6.082, 5.392], [8.797, 5.518, 9.81], [8.258, 5.035, 6.756], [4.368, 6.429, 0.836], [2.835, 5.406, 2.519], [9.495, 10.05, 3.55], [6.924, 2.563, 2.105], [8.053, 3.002, 10.634], [1.72, 0.961, 2.001], [1.117, 8.391, 2.541], [2.789, 10.366, 8.201], [6.364, 6.716, 5.461], [3.602, 6.685, 4.567], [5.702, 1.403, 10.373], [3.122, 1.554, 10.172], [3.248, 9.257, 3.443], [8.4, 1.287, 7.184], [7.792, 8.997, 6.196], [8.143, 1.63, 4.615], [4.346, 9.232, 9.758], [6.495, 8.06, 0.266], [4.053, 0.002, 1.547], [5.448, 7.916, 7.64]], "Ti": [[9.097, 8.442, 4.945], [2.528, 8.752, 9.302], [10.173, 8.052, 8.219], [2.336, 9.912, 1.988], [9.645, 1.161, 3.934], [5.824, 3.202, 3.569], [1.102, 2.499, 5.703], [7.214, 1.35, 0.526]], "Zr": [[2.941, 4.952, 5.564], [4.761, 1.151, 5.785], [8.48, 3.909, 1.938], [7.33, 6.836, 7.226], [8.235, 7.268, 0.08], [9.839, 1.409, 8.762], [5.333, 9.872, 3.067], [1.397, 10.231, 6.634], [1.783, 7.835, 4.404]]}}, "run_times": ["melt and quench on the learned potential PET-MAD-S 1.6 (with VASP's single points, to correct its pressure), 6 runs (98 to 101 atoms): 4,813 to 8,965 s each on 4 vCPUs (AMD EPYC).", "r²SCAN+rVV10 relaxation in VASP, 6 runs (98 to 101 atoms): 268 to 5,506 s each on 16 vCPUs (AMD EPYC, Intel Xeon).", "r²SCAN response to a field in VASP, 3 runs (101 atoms): 1,246 to 2,252 s each on 16 vCPUs (AMD EPYC).", "r²SCAN+rVV10 force constants in VASP, 3 runs (101 atoms): 661 to 1,048 s each on 16 vCPUs (AMD EPYC, Intel Xeon).", "r²SCAN+rVV10 elastic constants in VASP, 5 runs (98 to 101 atoms): 967 to 1,787 s each on 16 vCPUs (AMD EPYC, Intel Xeon).", "HSE06 levels in VASP, 3 runs (101 atoms): 186 to 379 s each on 16 vCPUs (AMD EPYC, Intel Xeon).", "r²SCAN optical spectrum in VASP, 3 runs (101 atoms): 613 to 1,047 s each on 16 vCPUs (AMD EPYC)."]}